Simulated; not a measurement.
{"formula": "BaBe2Ge2O7", "space_group": "Pmn2_1", "property": "relaxed structure and formation energy", "method": {"name": "r²SCAN", "program": "dft", "known_error": "On oxides and halides in our tests, it missed measured formation enthalpies by 0.07 eV per atom and volumes by 1% on average. Its competing phases and elements may have used any of our builds. Put on one zero, their energies agreed within 0.13 meV per atom in nine of ten, but about one magnetic run in fifty ended in another state."}, "notes": ["A learned potential took the relaxation's first steps, and DFT finished it. No distortion of lower symmetry was looked for, except any that an order of spins or orbitals brings, so the crystal may be unstable against one.", "The hull is built from a list of measured and predicted phases of these elements, in the same method. Most of those were relaxed by a learned potential and then loosely by DFT, which in a few left the potential's cell as it was.", "A label such as O1 counts that element's sites, in the structure's order.", "The formation energy is relative to bcc Ba, hcp Be, diamond Ge and O₂ molecules.", "Our list of phases has no other structure of this formula, so none was compared.", "The gap in r²SCAN is typically 20 to 30% too narrow, by our tests."], "values": {"formation_energy_eV_per_atom": -2.534, "energy_above_hull_meV_per_atom": 0, "cohesive_energy_eV_per_atom": 5.64, "band_gap_eV": 4.94, "gap_is_direct": false, "least_direct_gap_eV": 5.18, "density_g_per_cm3": 4.82, "volume_Å3_per_atom": 11.84, "magnetic_order": "none", "dimensions_of_bonding": 3, "is_polar": true, "nearest_neighbours_Å": {"Be–O": 1.6, "Ge–O": 1.73, "Ba–O": 2.77}, "neighbours": {"Ba": "12 O at 2.77 to 3.39 Å [3 more O at 3.62 to 3.67 Å]", "Be": "4 O (1 at 1.60, 1 at 1.62 and 2 at 1.67 Å) [BeO₄ tetrahedron, angles 106 to 116°]", "Ge": "4 O at 1.73 to 1.78 Å [GeO₄ tetrahedron, angles 105 to 117°]", "O1": "2 Ge at 1.78 Å (124° apart) and 2 Ba at 2.78 and 3.39 Å", "O2": "1 Be at 1.62 Å, 1 Ge at 1.73 Å and 2 Ba at 2.77 and 3.16 Å", "O3": "1 Be at 1.60 Å, 1 Ge at 1.74 Å and 2 Ba at 2.92 and 3.18 Å", "O4": "2 Be at 1.67 Å, 1 Ge at 1.76 Å and 1 Ba at 3.25 Å"}, "shortest_distances_of_other_pairs_Å": {"Be–Ge": 2.83, "Be–Be": 2.9, "Ge–Ge": 3.15, "Ba–Be": 3.46, "Ba–Ge": 3.67}, "lowest_mixture_of_other_formulas": [{"formula": "BaGe4O9", "space_group": "P321", "share_of_atoms": 0.389, "formation_energy_eV_per_atom": -2.097, "structure_is_from": "the Materials Project"}, {"formula": "BeO", "space_group": "P6_3mc", "share_of_atoms": 0.333, "formation_energy_eV_per_atom": -2.978, "structure_is_from": "the Materials Project"}, {"formula": "BaGeO3", "space_group": "C2/c", "share_of_atoms": 0.278, "formation_energy_eV_per_atom": -2.502, "structure_is_from": "OQMD"}], "energy_above_that_mixture_meV_per_atom": -31}, "structure": {"cell": {"a": 11.877, "b": 5.061, "c": 4.728}, "sites": [["Ba", "2a", 0, 0.1841, 0], ["Be", "4b", 0.2495, 0.1652, 0.486], ["Ge", "4b", 0.1324, 0.6669, 0.4733], ["O", "2a", 0, 0.7961, 0.5852], ["O", "4b", 0.1361, 0.3325, 0.5512], ["O", "4b", 0.1359, 0.7153, 0.1094], ["O", "4b", 0.2334, 0.8707, 0.6377]], "relaxed_in": "r²SCAN", "before_relaxation": {"source": "a guess, made by putting other elements into another crystal's structure, and relaxing or resizing it with learned potentials", "space_group": "Pmn2_1", "cell": {"a": 11.895, "b": 5.05, "c": 4.727}, "sites": [["Ba", "2a", 0, 0.1864, 0], ["Be", "4b", 0.2497, 0.1656, 0.4864], ["Ge", "4b", 0.1322, 0.6676, 0.4739], ["O", "2a", 0, 0.7966, 0.5865], ["O", "4b", 0.1363, 0.3328, 0.552], ["O", "4b", 0.1356, 0.7151, 0.1099], ["O", "4b", 0.2334, 0.87, 0.6377]]}}, "notes_on_the_results": {"notes": ["Through its 12 O, Ba shares faces with 2 Ba, edges with 2 Ba, 4 Be and 4 Ge, and corners with 4 Be and 6 Ge. Through its 4 O, Be shares edges with 2 Ba, and corners with 2 Ba, 2 Be (Be–O–Be 121°) and 4 Ge. Through its 4 O, Ge shares edges with 2 Ba, and corners with 3 Ba, 4 Be and 1 Ge (Ge–O–Ge 124°).", "The relaxed crystal is itself among the listed phases, one built by analogy with a form of BaBe₂Si₂O₇.", "No moments survive from a start with parallel spins.", "The band gap is indirect, from a point near k = (0.5, 0.3, 0.5) to Γ. The least direct gap lies at Γ. Here k is in the reciprocal axes of the conventional cell."]}, "run_times": {"relaxation_and_ground_state": ["The learned potential PET-MAD, first guess at the structure, which DFT may not use (24 atoms): 12 s on 4 vCPUs (Intel Xeon).", "r²SCAN single point, 2 runs (24 atoms): 28 s (128 k-points) and 32 s (32 k-points, spin-polarised) on 4 vCPUs.", "r²SCAN relaxation (24 atoms, 32 k-points, 5 steps): 9 s on 16 vCPUs (AMD EPYC).", "r²SCAN single point with band energies (24 atoms, 32 k-points, bands at 66 k-points): 15 s on 16 vCPUs (AMD EPYC).", "r²SCAN single point with band energies, 2 runs (24 atoms, 32 k-points): 19 s (bands at 10 k-points) and 24 s (bands at 24 k-points) on 4 vCPUs (Intel Xeon).", "Together these used 14 vCPU-minutes."]}}